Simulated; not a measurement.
{"formula": "La7PtCl12", "space_group": "R-3", "property": "Bader charges", "method": {"name": "r²SCAN+rVV10, with Bader's analysis of the density", "program": "our DFT code", "known_error": "In our tests on over 100 crystals, our DFT code's and VASP's mean charges of an element differed by 0.01 e in the median, and by about 0.3 e at most, in perchlorates, where our DFT code's match a calculation with all the electrons."}, "notes": ["Sites are numbered by element in the order of the structure's list, and are given only where an element's atoms differ by 0.05 e or more.", "A Bader charge is not an oxidation state: in a salt it's usually smaller, and in an alloy it also counts how the atoms share the space.", "Our own script averages the atoms' charges, and gives any maximum of the density on a bond between two like atoms of a non-metal or metalloid to those atoms.", "Electrons between the atoms, as in an electride, count as an atom's unless the density has a maximum there.", "The values leave out spin–orbit coupling."], "values": {"mean_charges_e": {"La": 1.72, "Pt": -2.68, "Cl": -0.78}, "charges_of_unlike_sites_e": {"La1": 1.57, "La2": 1.75}, "mean_basin_volumes_Å3": {"La": 23.5, "Pt": 36.9, "Cl": 34.8}}, "structure": {"cell": {"a": 15.046, "c": 9.762}, "sites": [["La", "3a", 0, 0, 0], ["La", "18f", 0.0345, 0.1686, 0.3288], ["Pt", "3b", 0, 0, 0.5], ["Cl", "18f", 0.0301, 0.578, 0.1605], ["Cl", "18f", 0.0395, 0.1819, 0.8505]], "relaxed_in": "r²SCAN+rVV10", "starting_structure": "a calculated one from the Alexandria database"}, "ground_state": {"method": "r²SCAN+rVV10", "program": "our DFT code", "energy_above_hull_meV_per_atom": 92, "magnetic_order": "none"}, "notes_on_the_results": {"notes": ["The basins leave out 3% of the cell, where the density is under 0.001 electrons per bohr³."]}, "run_times": {"this_property": ["Our DFT code, r²SCAN+rVV10 single point with Bader charges (20 atoms, 162 k-points): 36 s on 16 vCPUs (Intel Xeon)."]}}